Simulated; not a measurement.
{"formula": "C12H10B2N2O2", "space_group": "P2_1/c", "property": "Bader charges", "method": {"name": "r²SCAN+rVV10, with Bader's analysis of the density", "program": "our DFT code", "known_error": "In our tests on over 100 crystals, our DFT code's and VASP's mean charges of an element differed by 0.01 e in the median, and by about 0.3 e at most, in perchlorates, where our DFT code's match a calculation with all the electrons."}, "notes": ["Sites are numbered by element in the order of the structure's list, and are given only where an element's atoms differ by 0.05 e or more.", "A Bader charge is not an oxidation state: in a salt it's usually smaller, and in an alloy it also counts how the atoms share the space.", "Our own script averages the atoms' charges, and gives any maximum of the density on a bond between two like atoms of a non-metal or metalloid to those atoms.", "The remaining notes are on the crystal's structure and ground state.", "In a crystal of molecules, the gap in r²SCAN+rVV10 was typically 35 to 45% narrower than by G₀W₀ in our tests."], "structure": {"cell": {"a": 9.035, "b": 6.368, "c": 10.691, "beta": 119.92}, "sites": [["C", "4e", 0.1211, 0.1903, 0.4252], ["C", "4e", 0.139, 0.2218, 0.3043], ["C", "4e", 0.1969, 0.0186, 0.5166], ["C", "4e", 0.2328, 0.0827, 0.2698], ["C", "4e", 0.2874, 0.6188, 0.9806], ["C", "4e", 0.3061, 0.5893, 0.8594], ["H", "4e", 0.0459, 0.1993, 0.9475], ["H", "4e", 0.0777, 0.1432, 0.7361], ["H", "4e", 0.1837, 0.5079, 0.1106], ["H", "4e", 0.248, 0.1066, 0.1764], ["H", "4e", 0.434, 0.7363, 0.277], ["B", "4e", 0.4443, 0.6117, 0.4754], ["O", "4e", 0.37, 0.7017, 0.5522], ["N", "4e", 0.4027, 0.7446, 0.3553]], "relaxed_in": "r²SCAN+rVV10", "starting_structure": "a measured one from the Crystallography Open Database"}, "values": {"mean_charges_e": {"C": 0.13, "H": 0.14, "B": 1.48, "O": -1.37, "N": -1.59}, "charges_of_unlike_sites_e": {"C1": -0.04, "C2": -0.04, "C3": -0.01, "C4": -0.02, "C5": 0.47, "C6": 0.41, "H1": 0.05, "H2": 0.06, "H3": 0.07, "H4": 0.07, "H5": 0.46}, "mean_basin_volumes_Å3": {"C": 10.5, "H": 5.9, "B": 6.2, "O": 16.5, "N": 16.4}}, "ground_state": {"method": "r²SCAN+rVV10", "program": "our DFT code", "energy_above_hull_meV_per_atom": 258, "magnetic_order": "none"}, "run_times": {"this_property": ["Our DFT code, r²SCAN+rVV10 single point with Bader charges (56 atoms, 72 k-points): 30 s on 16 vCPUs (Intel Xeon)."]}}